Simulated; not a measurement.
{"formula": "FePt2Cu", "space_group": "I4/mmm", "property": "magnetic moments under pressure", "method": {"name": "r²SCAN, from cells of slightly less and more volume with the shape and atoms relaxed, at 0 K", "program": "dft", "known_error": "In our tests of r²SCAN on three strongly magnetic metals, the net moment's fall with pressure was within 12% of the measured one in two of them, but three times too small in YFe₂, and in 29 crystals whose d ln m/d ln V was 1 or more, another meta-GGA found no magnetic order in half, and typically differed by a factor of two in the rest."}, "notes": ["The values leave out spin–orbit coupling.", "The remaining notes are on the crystal's structure and ground state.", "r²SCAN can give a metal moments that are too large, or that the real one lacks, and can choose the wrong order."], "values": {"log_moment_slope_with_log_volume": 0.3, "hydrostatic_bulk_modulus_GPa": 220}, "structure": {"cell": {"a": 3.933, "c": 7.08}, "sites": [["Fe", "2a", 0, 0, 0], ["Pt", "4d", 0, 0.5, 0.25], ["Cu", "2b", 0, 0, 0.5]], "relaxed_in": "r²SCAN", "starting_structure": "a calculated one from the Open Quantum Materials Database"}, "ground_state": {"method": "r²SCAN", "program": "dft", "energy_above_hull_meV_per_atom": 0, "magnetic_order": "ferromagnetic"}, "notes_on_the_results": {"notes": ["With 2% less and more volume (steps of 0.02 in ln V), and the shape and atoms relaxed, in the same magnetic order, the pressure changes by +4.62 and −4.18 GPa, which is a bulk modulus of 220 GPa. Each 1% of volume changes a by 0.32% and c by 0.37%.", "The integral of the spin density's size, which is 1.11 μB per atom, changes by −0.61% when squeezed and by +0.58% when stretched, so d ln m/d ln V is 0.30. The net moment changes by −0.020 and +0.018 μB per formula unit."]}, "run_times": {"this_property": ["r²SCAN relaxation in a fixed cell, 7 runs (4 atoms, 3,888 k-points, spin-polarised, 1 step): 10 to 15 s each on 16 vCPUs, summing to 89 s."]}}